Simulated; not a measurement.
{"step": "CNH2* → NH2* + C*", "face": "TiSi(210)", "about": "Part of a network of reactions for the thermal atomic layer deposition of TiSi on itself. The slab was cut from the crystal at rev-vdW-DF2's lattice (a = 6.520, b = 3.632, c = 4.994 Å), and is 8.2 Å thick, with its lowest 56% of atoms held and Si outermost. In rev-vdW-DF2 it had the lowest surface energy of 38 endings of 9 low-index faces that aren't polar, each in its smallest cell, at chemical potentials midway between those of the film's equilibria with its two neighbouring solids. In rev-vdW-DF2's tests of this slab with Cl, CO and an adatom, a finer k-mesh than the energies' moved an energy of adsorption by up to 0.005 eV (0.3%), a wider cell (where the site was the same) by 0.006 eV (0.4%), and more held layers by 0.03 eV (1.6%), where the percentages are of those energies' mean size.", "method": "Plane-wave PAW DFT in our DFT code. rev-vdW-DF2 made the structures and vibrations, from starts that learned potentials proposed, and r²SCAN+rVV10, optB88-vdW and RPBE are single points on those structures. optB88-vdW is close kin to rev-vdW-DF2, so their agreement shows little, and RPBE has no dispersion, so it binds large fragments too weakly. A star marks what is adsorbed. Each fragment is alone in its cell on a clean face, where a film that grows is crowded and rough. Energies are electronic, with no zero-point energy unless they say so. The slab is Ti32Si32, with its lowest 36 atoms held, in a cell of 0.97 nm² by 25 Å, with a dipole correction. Its k-mesh is 2×2 shifted for structures and 3×3 shifted for energies, which are extrapolated from a Gaussian smearing of 0.2 eV. Each energy had a search for lower electronic states. rev-vdW-DF2's also tested for a magnet, and the other methods have spin only where it found one. Wavenumbers are with the slab held still, so by the reduced mass the stretch of a bond to one of its atoms is too low, by up to about half where that atom is much the lighter. Reactants and products are each at their lowest found, and apart, from runs that aren't among those timed here. Atoms count as bonded within 1.22 times the sum of their covalent radii plus 0.1 Å, and hollows of different stacking aren't told apart.", "search": "The learned potential PET-MAD began 18 scans and 40 guesses with the bonds half made, and refined the lowest, which it also tried at 24 other places. Another learned potential climbed from 32 copies of the lowest tops. DFT tried 3 of the lowest paths, and a lower one may exist. Moves between sites and conformers are taken to be faster than the step. One calculator jumped between all these structures, which is the likely cause of any warning on its trajectory's energy.", "known_errors": ["Against 15 barriers of small molecules on Ru, Rh, Ir and NiAl, derived from measurements (three are those of functionals that match molecular beams, one of them RPBE), the mean absolute error was 0.41 eV (46% of the mean size) in rev-vdW-DF2, 0.50 (55%) in r²SCAN+rVV10, 0.35 (39%) in optB88-vdW and 0.16 (18%) in RPBE. On average rev-vdW-DF2 put the 7 from the gas 0.56 eV (77%) too low, the 5 splittings on the surface 0.29 eV (31%) too low and the 3 recombinations 0.28 eV (22%) too high. In rev-vdW-DF2, 29 differences between them of over 0.2 eV (0.87 on average) were 58% off, and 86% had the right sign. So rev-vdW-DF2 missed our pass mark (0.2 eV and 25%, with differences under 50% off and 85% right in sign). RPBE met it. Trends between faces are barely tested. No measured case had a halogen, a precursor or a large ligand, or was on Mo or a silicide.", "A random 162 steps were searched again on PET-MAD alone, about three times as hard and from another seed. In rev-vdW-DF2 its top was over 0.1 eV lower (about 14% of a typical barrier) in 24, and that much higher in 11. Only 10 of the lower ones were converged saddles that lead to the products, and those were at most 0.5 eV lower.", "As a test of the program alone, VASP made r²SCAN+rVV10 single points on the same structures for 1099 steps of smaller fragments without spin. Its barriers differed from our DFT code's by a mean 0.004 eV (0.6% of their mean size), and by at most 0.03."], "outcome": "The top is a saddle that was converged on DFT's forces, with a negative curvature along its mode. DFT relaxations from its two sides gave the structures before and after it. Those could stop at 0.05 eV/Å, so either may be a shelf and no true minimum.", "top_above_the_reactants_eV": {"rev-vdW-DF2": 1.73, "r²SCAN+rVV10": 1.84, "optB88-vdW": 1.65, "RPBE": 1.69, "range": "0.19 eV, 11% of their mean size (0.19 eV without RPBE)"}, "reaction_energy_eV": {"rev-vdW-DF2": 0.21, "r²SCAN+rVV10": 0.29, "optB88-vdW": 0.12, "RPBE": 0.31, "range": "0.19 eV, 82% of their mean size (0.17 eV without RPBE)", "signs": "agree"}, "rates": {"about": "By transition-state theory, at kT/h over the highest in free energy of the top and the two sides, with no tunnelling, diffusion or count of equivalent paths. Where two fragments meet, a constant is per site, and is to be multiplied by both coverages. The adsorbate's atoms vibrate harmonically on a rigid slab, with imaginary modes and those under 50 cm⁻¹ raised to that, which understates the entropy of what is loosely bound.", "°C": [200, 300, 400], "forward": {"rev-vdW-DF2_zero_point_change_to_the_top_eV": -0.11, "rev-vdW-DF2_prefactor_over_the_top_at_300_°C_per_s": "2.1e+13", "log10_rate_constant_per_s": {"rev-vdW-DF2": [-4.0, -0.9, 1.3], "r²SCAN+rVV10": [-5.2, -1.9, 0.4], "optB88-vdW": [-3.2, -0.2, 1.9], "RPBE": [-3.6, -0.5, 1.6], "range": [2.0, 1.7, 1.5], "range_without_RPBE": [2.0, 1.7, 1.5]}}, "backward": {"rev-vdW-DF2_zero_point_change_to_the_top_eV": -0.06, "rev-vdW-DF2_prefactor_over_the_top_at_300_°C_per_s": "1.6e+13", "log10_rate_constant_per_s": {"rev-vdW-DF2": [-2.4, 0.4, 2.4], "r²SCAN+rVV10": [-2.7, 0.1, 2.1], "optB88-vdW": [-2.5, 0.3, 2.3], "RPBE": [-0.9, 1.6, 3.4], "range": [1.8, 1.5, 1.3], "range_without_RPBE": [0.3, 0.3, 0.3]}}}, "in_rev-vdW-DF2": {"apart": {"CNH2*": "C to 1 Si and 2 Ti; N to 1 Ti", "C*": "C to 1 Si and 4 Ti", "NH2*": "N to 1 Si and 1 Ti"}, "along_the_path": {"before": {"eV_against_the_top_on_the_structures_mesh": -1.64, "parting_C1–N2_Å": 1.41, "bonded": "C to 1 Si and 2 Ti; N to 1 Ti"}, "top": {"eV_against_the_top_on_the_structures_mesh": 0.0, "parting_C1–N2_Å": 2.18, "bonded": "C to 1 Si and 2 Ti; N to 1 Ti"}, "after": {"eV_against_the_top_on_the_structures_mesh": -0.61, "parting_C1–N2_Å": 2.83, "bonded": "C to 1 Si and 2 Ti; N to 1 Ti"}}, "at_the_top": {"bonds_to_the_slab_Å": {"C1–Si(s)": [1.81], "C1–Ti(s)": [1.96, 2.12], "N2–Ti(s)": [2.0]}, "own_bonds_Å": {"N2–H3": 1.02, "N2–H4": 1.02}, "bader_charge_e": -1.82, "bader_charges_e": {"C1": -1.51, "N2": -1.04, "H3": 0.37, "H4": 0.36}, "work_function_eV": {"clean": 4.59, "with_it": 4.29}, "d_band_centre_of_the_bonded_atoms_when_clean_eV": 1.05, "largest_move_of_a_slab_atom_Å": 0.3, "wavenumbers_cm-1": "370i 125 267 322 459 470 531 650 683 1486 3371 3489", "structure_Å": "C1 0.00 0.00 0.65; N2 1.57 0.90 1.86; H3 0.82 1.10 2.52; H4 2.27 0.32 2.33; Ti(s) -0.31 -1.30 -0.77; Ti(s) 1.61 1.15 -0.12; Si(s) -1.15 1.28 0.08"}}, "notes_on_the_results": {"doubts": ["C* moves an atom of the slab by 1.02 Å, so it doesn't simply lie on the face as that was cut."]}, "run_times": ["a search for a fragment's poses with the learned potential PET-MAD (68 atoms): 160 s on 16 vCPUs (Intel Xeon).", "a search for a step's saddles with the learned potential PET-MAD (68 atoms): 587 s on 16 vCPUs (Intel Xeon).", "rev-vdW-DF2 search for a saddle and its ends in our DFT code, with the learned potential PET-MAD choosing the steps, 2 runs (68 atoms): 322 to 632 s each on 16 vCPUs (Intel Xeon).", "rev-vdW-DF2 relaxation of a slab in our DFT code (64 atoms): 52 s on 16 vCPUs (Intel Xeon).", "rev-vdW-DF2 single point on a slab in our DFT code, with a search for lower electronic states, 3 runs (64 to 68 atoms): 60 to 465 s each on 16 vCPUs (AMD EPYC, Intel Xeon).", "r²SCAN+rVV10 single point on a slab in our DFT code, with a search for lower electronic states, 2 runs (64 to 68 atoms): 128 to 346 s each on 16 vCPUs (AMD EPYC, Intel Xeon).", "optB88-vdW single point on a slab in our DFT code, with a search for lower electronic states, 2 runs (64 to 68 atoms): 29 to 72 s each on 16 vCPUs (AMD EPYC, Intel Xeon).", "RPBE single point on a slab in our DFT code, with a search for lower electronic states, 2 runs (64 to 68 atoms): 32 s each on 16 vCPUs (AMD EPYC, Intel Xeon).", "searches for saddles and their ends with a learned potential, and not DFT (68 atoms): 27 s on one shared H100.", "rev-vdW-DF2 force constants of an adsorbate by finite differences in our DFT code (68 atoms): 200 s on 16 vCPUs (AMD EPYC)."]}